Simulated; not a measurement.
{"formula": "In2GaBi", "space_group": "P2_1/m", "property": "Bader charges", "method": {"name": "r²SCAN+rVV10, with Bader's analysis of the density", "program": "our DFT code", "known_error": "In our tests on over 100 crystals, our DFT code's and VASP's mean charges of an element differed by 0.01 e in the median, and by about 0.3 e at most, in perchlorates, where our DFT code's match a calculation with all the electrons."}, "notes": ["Sites are numbered by element in the order of the structure's list, and are given only where an element's atoms differ by 0.05 e or more.", "A Bader charge is not an oxidation state: in a salt it's usually smaller, and in an alloy it also counts how the atoms share the space.", "Our own script averages the atoms' charges, and gives any maximum of the density on a bond between two like atoms of a non-metal or metalloid to those atoms.", "Electrons between the atoms, as in an electride, count as an atom's unless the density has a maximum there.", "The values leave out spin–orbit coupling."], "caution": "The crystal's structure or ground state is in some doubt; see the notes after the results.", "values": {"mean_charges_e": {"In": 0.09, "Ga": -0.08, "Bi": -0.1}, "charges_of_unlike_sites_e": {"In1": 0.05, "In2": 0.13}, "mean_basin_volumes_Å3": {"In": 25.3, "Ga": 21.2, "Bi": 31.4}}, "structure": {"cell": {"a": 4.496, "b": 5.153, "c": 8.99, "beta": 97.39}, "sites": [["In", "2e", -0.0923, 0.25, 0.0863], ["In", "2e", 0.3982, 0.25, 0.8228], ["Ga", "2e", 0.4217, 0.25, 0.2942], ["Bi", "2e", 0.8352, 0.25, 0.5646]], "relaxed_in": "r²SCAN+rVV10", "starting_structure": "a calculated one from the Alexandria database"}, "ground_state": {"method": "r²SCAN+rVV10", "program": "our DFT code", "energy_above_hull_meV_per_atom": 78, "magnetic_order": "none"}, "notes_on_the_results": {"notes": ["The remaining notes are on the crystal's structure and ground state.", "The crystal's relaxation moved far from the starting structure."]}, "run_times": {"this_property": ["Our DFT code, r²SCAN+rVV10 single point with Bader charges (8 atoms, 440 k-points): 10 s on 16 vCPUs (AMD EPYC)."]}}